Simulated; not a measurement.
{"formula": "BaMgZn2", "space_group": "Pnma", "property": "electric field gradients and quadrupole couplings", "method": {"name": "r²SCAN", "program": "dft", "known_error": "In our tests on 74 crystals, 83 quadrupole couplings of various elements lay typically 10% from the measured ones, and within 25% four times in five, though small ones can be far off."}, "notes": ["The gradients are for atoms at rest. Vzz is the tensor's principal value of largest size. A coupling is the size of eQVzz/h, for the isotope's tabulated quadrupole moment Q (Stone, IAEA, INDC(NDS)-0833, 2021)."], "caution": "Some of these results are doubtful; see the notes after them.", "values": {"sites": {"Ba": {"Vzz_1e21_V_per_m2": 4.21, "asymmetry": 0.89, "isotope": "137Ba", "quadrupole_coupling_size_MHz": 24.0, "highest_NQR_line_MHz": 13.5}, "Mg": {"Vzz_1e21_V_per_m2": 1.23, "asymmetry": 0.49, "isotope": "25Mg", "quadrupole_coupling_size_MHz": 5.92, "highest_NQR_line_MHz": 1.7}, "Zn": {"Vzz_1e21_V_per_m2": -2.69, "asymmetry": 0.23, "Vzz_axis": "at 35° to its shortest bond (to Zn)", "isotope": "67Zn", "quadrupole_coupling_size_MHz": 7.93, "highest_NQR_line_MHz": 2.36}}}, "structure": {"cell": {"a": 7.6, "b": 7.055, "c": 8.022}, "sites": [["Ba", "4c", 0.0161, 0.25, 0.1514], ["Mg", "4c", 0.3348, 0.25, 0.8079], ["Zn", "8d", 0.1421, 0.0737, 0.5462]], "relaxed_in": "r²SCAN", "starting_structure": "a calculated one from the Alexandria database"}, "ground_state": {"method": "r²SCAN", "program": "dft", "energy_above_hull_meV_per_atom": 31, "magnetic_order": "none"}, "notes_on_the_results": {"notes": ["At Ba and Mg, a coarser mesh of k-points may change the gradient by up to a quarter, or by 0.04 × 10²¹ V/m² where it is small.", "Where the asymmetry is near 1, Vzz's sign and axis say little."]}, "run_times": {"this_property": ["r²SCAN single point with electric field gradients, 2 runs (16 atoms): 23 s (216 k-points) and 31 s (432 k-points) on 16 vCPUs (AMD EPYC)."]}}